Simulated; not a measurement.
{"material": "amorphous SiO₂/largely crystalline HfO₂ with an oxide layer of 50% In and 50% Sr", "family": "dipole layers between amorphous silica and largely crystalline hafnia", "design": {"dopant": "Sr", "codopant": "In", "share": 50}, "added_cations_1e14_per_cm2": {"In": 3.63, "Sr": 3.63}, "method": "Learned potentials made this structure. NEP89 quenched the two films, and PET-MAD relaxed them, and then, with every mass set to 25 u, melted the middle of the stack at 5000 K, held it at 3200 K for 4.5 ps, cooled it to 1400 K in 9 ps and then to 100 K, and relaxed it. r²SCAN at 500 eV (PAW, Γ point, dipole correction) then relaxed it for up to 12 steps, towards 0.12 eV/Å. Atoms tagged 0 stayed where the potentials put them, and those tagged 2 moved as one body. The undoped stacks' and crystalline oxides' values were calculated beforehand in the DFT code, with the same PAW files. A threshold shift is the vacuum step of a blank, which is the same stack with a layer of HfO₂, less this stack's.", "check_against_measurements": "This method missed its check: for six elements, differences between mean shifts were 0.32 V off, where 0.25 was allowed and predicting no change gives 0.44. That supports a large change's direction, and not its size. The other quantities are unchecked. No measured shift was compared for In. Measured with Sr alone, in other stacks: the most negative of five caps of unknown dose (Kirsch et al., Applied Physics Letters, 2008), whose shifts were 0.25 to 0.6 V in size (Sivasubramani et al., VLSI Symposium 2007).", "limits": "There is no silicon channel, gate metal or fixed charge, and the layer was put at the interface by hand. The potentials have no explicit long-range electrostatics. PET-MAD's energies favour large dipoles more than r²SCAN's do, so it probably exaggerates differences between layers. The slab's free faces can set its gap. The melt's height is fixed by an assumed volume for each oxide, which the added thickness mostly repeats.", "note": "This is one small glass. Its step scatters from glass to glass by 0.6 to 1.2 V, depending on the layer, so only the mean of many is a prediction. A state's shares are as the DFT code divides it among the atoms, and another division would give other shares.", "zero_of_the_shifts": "The blank only adds HfO₂ to HfO₂, which should shift nothing, yet its vacuum step lies 0.26 ± 0.05 V from that of the stack with no layer, for an unknown cause. So the zero of these shifts is unsure by about that much, and those from the blank were mostly more negative than the measured ones.", "threshold_shift_of_all_cells_V": {"mean": -0.814, "standard_error": 0.07, "cells": 127, "mean_from_the_stack_with_no_layer": -0.549}, "r2SCAN": {"vacuum_step_hafnia_less_silica_eV": -1.058, "slab_gap_eV": 3.504, "highest_filled_state_shares": {"O": 0.94, "Si": 0.04, "Hf": 0.0, "In": 0.0, "Sr": 0.01}, "lowest_empty_state_shares": {"O": 0.57, "Si": 0.03, "Hf": 0.07, "In": 0.3, "Sr": 0.04}, "threshold_shift_V": -0.783, "largest_force_left_eV_per_angstrom": 0.097, "dopants": {"In": {"effective_coordination_number": 5.2, "oxygen_bond_angstrom": 2.145, "share_of_its_oxygens_on_Si": 0.15, "share_of_its_oxygens_on_Hf": 0.85}, "Sr": {"effective_coordination_number": 4.85, "oxygen_bond_angstrom": 2.533, "share_of_its_oxygens_on_Si": 0.71, "share_of_its_oxygens_on_Hf": 0.41}}, "Si_O_Si_bridges": 43, "oxygens_on_one_Si": 10, "O_O_bonds": 0}, "structure_from_the_learned_potentials": {"cell_angstrom": [10.5, 10.5, 29.0], "elements": "O Si O Si O O Si Si O Si O Si O O O O Si O O O O Si Si O O O Si O O O O O Si O O O O Si O O O O Si O O Si Si Si O O O Si O O Si O O O O O O Si Si O O O O O Si Si Si Si O Hf O O Hf O O O Hf Hf O O O Hf O Hf O Hf O O Hf O O O O Hf O O O O O Hf Hf O O Hf Hf O O Hf Hf O Hf O O Hf O O O O O O O O Hf O Hf O Hf O O O O O O Hf O O O Hf Hf Hf O In O In O O O Sr O Sr O O Sr O Sr O In In", "tags": "001110000111110001010111100110010101011101101011111100110110000000000011112222222112121111212222121111112121222222222121111222211122121211112111111111111111111111", "positions_angstrom": [[10.264, 2.8, 5.521], [2.263, 7.018, 7.065], [8.48, 7.559, 14.537], [6.782, 0.677, 13.231], [10.477, 7.144, 12.954], [3.798, 2.827, 8.31], [10.419, 5.594, 7.561], [8.931, 3.667, 6.03], [3.517, 6.931, 6.062], [10.09, 7.977, 14.358], [6.648, 1.321, 10.038], [3.556, 3.37, 9.808], [7.457, 3.604, 11.148], [3.854, 6.947, 11.232], [2.628, 7.058, 8.646], [5.298, 7.05, 7.886], [6.586, 6.3, 8.478], [6.995, 9.628, 13.577], [7.691, 7.498, 8.543], [9.294, 7.122, 10.721], [1.378, 5.684, 6.882], [1.542, 1.719, 11.687], [3.897, 7.424, 12.851], [9.14, 2.269, 9.917], [0.523, 0.741, 10.846], [4.754, 1.205, 6.369], [3.985, 2.627, 6.706], [6.599, 9.198, 10.704], [4.91, 3.491, 10.698], [5.816, 10.239, 8.339], [1.142, 0.468, 6.151], [2.748, 6.648, 13.628], [9.658, 3.0, 8.591], [3.894, 9.046, 12.754], [2.437, 2.69, 6.157], [0.767, 2.576, 12.794], [10.167, 6.987, 8.337], [6.113, 4.486, 11.118], [3.132, 4.895, 9.635], [5.249, 0.882, 12.738], [7.506, 3.908, 5.243], [0.916, 8.727, 10.945], [5.886, 10.368, 9.936], [3.308, 9.922, 7.461], [2.382, 2.606, 10.598], [5.055, 7.336, 6.299], [0.34, 9.916, 9.978], [9.092, 7.807, 9.225], [6.372, 5.718, 10.014], [7.991, 1.234, 12.234], [9.345, 9.379, 9.52], [0.292, 7.318, 11.394], [1.452, 8.335, 6.557], [1.031, 9.946, 8.558], [2.788, 6.364, 10.114], [4.327, 0.03, 10.493], [5.306, 8.948, 6.075], [1.354, 6.2, 10.927], [5.988, 5.128, 12.588], [5.923, 6.235, 5.433], [10.247, 4.506, 8.743], [1.723, 9.815, 7.136], [6.281, 4.722, 6.005], [6.855, 5.044, 7.494], [4.933, 3.802, 6.076], [8.547, 2.899, 7.412], [9.44, 5.187, 6.339], [0.447, 2.175, 8.006], [0.943, 2.064, 6.436], [4.836, 10.209, 7.034], [4.024, 0.023, 12.086], [7.811, 2.063, 10.827], [2.288, 5.378, 17.877], [2.219, 6.494, 19.629], [0.65, 6.434, 23.693], [0.644, 8.875, 23.755], [9.399, 2.487, 23.332], [2.395, 6.483, 21.735], [4.145, 6.432, 23.692], [2.396, 1.235, 21.751], [2.395, 7.729, 23.324], [4.176, 4.12, 17.984], [6.932, 1.65, 14.527], [9.396, 9.208, 21.942], [7.76, 5.271, 20.106], [5.898, 2.487, 23.332], [9.502, 7.836, 17.886], [4.102, 9.485, 18.153], [7.606, 10.032, 16.336], [2.366, 1.518, 19.497], [5.893, 6.487, 21.734], [4.09, 0.164, 20.012], [0.648, 5.07, 22.216], [2.396, 3.953, 21.935], [7.647, 8.876, 23.757], [0.647, 3.632, 23.751], [7.561, 0.024, 20.106], [9.396, 7.731, 23.325], [5.68, 2.71, 17.502], [4.091, 5.58, 19.955], [7.794, 7.749, 19.771], [0.591, 7.735, 19.961], [0.337, 2.514, 19.081], [9.445, 6.523, 19.61], [4.146, 10.322, 22.233], [2.299, 0.112, 18.056], [9.399, 6.483, 21.738], [8.749, 6.576, 16.36], [7.648, 10.323, 22.235], [5.898, 3.958, 21.937], [7.648, 1.19, 23.71], [2.397, 2.485, 23.333], [0.646, 10.322, 22.233], [9.4, 3.953, 21.933], [7.65, 5.07, 22.214], [0.65, 1.188, 23.709], [4.145, 8.874, 23.753], [9.302, 1.32, 19.652], [4.148, 1.188, 23.708], [5.39, 8.247, 19.002], [2.537, 2.832, 17.869], [4.234, 4.849, 15.992], [7.627, 2.533, 19.494], [5.898, 9.212, 21.945], [7.65, 3.632, 23.747], [5.897, 1.239, 21.751], [5.896, 7.73, 23.324], [2.618, 8.036, 18.329], [7.659, 9.187, 18.325], [9.435, 5.185, 17.87], [4.146, 5.069, 22.216], [2.396, 9.208, 21.942], [4.208, 2.736, 19.698], [9.397, 1.234, 21.752], [8.517, 2.3, 16.923], [7.645, 6.435, 23.688], [9.375, 10.374, 18.285], [0.8, 3.936, 17.687], [0.654, 5.204, 20.028], [5.936, 0.208, 18.07], [4.146, 3.63, 23.749], [6.889, 1.374, 16.478], [6.085, 6.528, 19.669], [5.827, 1.527, 19.646], [5.274, 7.217, 13.867], [0.674, 9.269, 18.566], [0.692, 0.225, 20.173], [7.605, 3.992, 17.904], [4.465, 8.996, 16.259], [0.544, 3.6, 15.82], [10.473, 9.495, 14.438], [2.851, 7.038, 16.023], [2.637, 0.765, 12.425], [10.052, 1.391, 14.747], [7.546, 5.021, 15.758], [5.932, 5.212, 18.194], [1.114, 4.813, 13.778], [7.111, 7.578, 16.956], [7.202, 7.579, 12.165], [0.202, 6.907, 15.478], [6.304, 8.683, 15.298], [5.766, 5.193, 14.682]]}, "structure_after_r2SCAN": {"cell_angstrom": [10.5, 10.5, 29.0], "elements": "O Si O Si O O Si Si O Si O Si O O O O Si O O O O Si Si O O O Si O O O O O Si O O O O Si O O O O Si O O Si Si Si O O O Si O O Si O O O O O O Si Si O O O O O Si Si Si Si O Hf O O Hf O O O Hf Hf O O O Hf O Hf O Hf O O Hf O O O O Hf O O O O O Hf Hf O O Hf Hf O O Hf Hf O Hf O O Hf O O O O O O O O Hf O Hf O Hf O O O O O O Hf O O O Hf Hf Hf O In O In O O O Sr O Sr O O Sr O Sr O In In", "tags": "001110000111110001010111100110010101011101101011111100110110000000000011112222222112121111212222121111112121222222222121111222211122121211112111111111111111111111", "positions_angstrom": [[10.264, 2.8, 5.521], [2.263, 7.018, 7.065], [8.463, 7.647, 14.375], [6.738, 0.8, 13.19], [10.508, 7.12, 12.917], [3.798, 2.827, 8.31], [10.419, 5.594, 7.561], [8.931, 3.667, 6.03], [3.517, 6.931, 6.062], [10.094, 7.959, 14.295], [6.652, 1.363, 10.01], [3.555, 3.372, 9.802], [7.448, 3.648, 11.132], [3.851, 7.022, 11.168], [2.628, 7.058, 8.646], [5.298, 7.05, 7.886], [6.586, 6.3, 8.478], [6.927, 9.747, 13.519], [7.691, 7.498, 8.543], [9.29, 7.116, 10.708], [1.378, 5.684, 6.882], [1.509, 1.743, 11.642], [3.856, 7.505, 12.773], [9.151, 2.294, 9.926], [0.503, 0.739, 10.824], [4.754, 1.205, 6.369], [3.985, 2.627, 6.706], [6.587, 9.25, 10.702], [4.903, 3.462, 10.699], [5.816, 10.239, 8.339], [1.142, 0.468, 6.151], [2.687, 6.729, 13.51], [9.658, 3.0, 8.591], [3.885, 9.127, 12.698], [2.437, 2.69, 6.157], [0.714, 2.582, 12.744], [10.167, 6.987, 8.337], [6.082, 4.498, 11.104], [3.181, 4.91, 9.637], [5.202, 1.001, 12.704], [7.506, 3.908, 5.243], [0.907, 8.717, 10.924], [5.884, 10.413, 9.926], [3.308, 9.922, 7.461], [2.345, 2.635, 10.561], [5.055, 7.336, 6.299], [0.329, 9.91, 9.967], [9.091, 7.808, 9.217], [6.346, 5.725, 10.0], [7.984, 1.294, 12.212], [9.337, 9.381, 9.508], [0.298, 7.297, 11.361], [1.452, 8.335, 6.557], [1.031, 9.946, 8.558], [2.794, 6.372, 10.098], [4.323, 0.107, 10.46], [5.306, 8.948, 6.075], [1.351, 6.181, 10.879], [5.914, 5.155, 12.552], [5.923, 6.235, 5.433], [10.247, 4.506, 8.743], [1.723, 9.815, 7.136], [6.281, 4.722, 6.005], [6.855, 5.044, 7.494], [4.933, 3.802, 6.076], [8.547, 2.899, 7.412], [9.44, 5.187, 6.339], [0.447, 2.175, 8.006], [0.943, 2.064, 6.436], [4.836, 10.209, 7.034], [4.007, 0.105, 12.046], [7.806, 2.11, 10.807], [2.066, 5.549, 17.669], [1.986, 6.677, 19.405], [0.41, 6.588, 23.45], [0.405, 9.03, 23.512], [9.16, 2.642, 23.089], [2.156, 6.637, 21.492], [3.905, 6.587, 23.449], [2.157, 1.39, 21.508], [2.156, 7.883, 23.081], [3.925, 4.288, 17.848], [6.887, 1.841, 14.441], [9.156, 9.362, 21.699], [7.525, 5.427, 19.848], [5.659, 2.642, 23.09], [9.252, 7.985, 17.672], [3.865, 9.699, 17.926], [7.407, 10.223, 16.17], [2.11, 1.691, 19.296], [5.653, 6.641, 21.491], [3.853, 0.327, 19.789], [0.409, 5.224, 21.974], [2.157, 4.108, 21.692], [7.408, 9.03, 23.514], [0.407, 3.786, 23.508], [7.364, 0.157, 19.821], [9.157, 7.886, 23.082], [5.495, 2.867, 17.416], [3.84, 5.7, 19.725], [7.52, 7.899, 19.526], [0.352, 7.908, 19.75], [0.143, 2.706, 18.957], [9.217, 6.71, 19.394], [3.907, 10.476, 21.99], [2.084, 0.322, 17.811], [9.16, 6.638, 21.495], [8.52, 6.67, 16.179], [7.408, 10.478, 21.992], [5.658, 4.112, 21.695], [7.408, 1.344, 23.467], [2.158, 2.64, 23.09], [0.407, 10.476, 21.99], [9.161, 4.108, 21.69], [7.41, 5.224, 21.971], [0.41, 1.343, 23.466], [3.905, 9.028, 23.51], [9.049, 1.512, 19.364], [3.908, 1.342, 23.465], [4.991, 8.355, 18.808], [2.307, 3.006, 17.69], [3.967, 4.908, 15.802], [7.345, 2.708, 19.521], [5.658, 9.366, 21.702], [7.411, 3.787, 23.504], [5.658, 1.394, 21.508], [5.656, 7.884, 23.081], [2.351, 8.236, 18.108], [7.531, 9.354, 18.1], [9.228, 5.332, 17.706], [3.907, 5.224, 21.973], [2.156, 9.362, 21.699], [3.954, 2.906, 19.531], [9.158, 1.389, 21.509], [8.337, 2.367, 17.15], [7.405, 6.589, 23.445], [9.228, 10.508, 18.035], [0.571, 4.1, 17.532], [0.432, 5.388, 19.79], [5.688, 0.364, 17.842], [3.906, 3.785, 23.506], [6.735, 1.571, 16.388], [5.81, 6.716, 19.432], [5.564, 1.694, 19.442], [5.21, 7.287, 13.785], [0.495, 9.426, 18.332], [0.452, 0.38, 19.931], [7.382, 4.173, 17.946], [4.206, 9.183, 16.036], [0.307, 3.614, 15.699], [10.558, 9.455, 14.424], [2.662, 7.195, 15.867], [2.61, 0.817, 12.394], [10.056, 1.362, 14.637], [7.364, 5.078, 15.665], [5.676, 5.405, 17.953], [1.116, 4.788, 13.738], [6.881, 7.716, 16.732], [7.174, 7.61, 12.143], [0.094, 6.869, 15.434], [6.049, 8.862, 15.164], [5.59, 5.255, 14.623]]}, "run_times": ["melt and quench of 2 cells with the learned potential PET-MAD, 64 runs (162 atoms): 3,182 to 5,678 s each on 4 vCPUs (AMD EPYC, Intel Xeon).", "r²SCAN relaxation, 128 runs (162 atoms): 132 to 921 s each on 16 vCPUs (AMD EPYC, Intel Xeon).", "HSE06 single point, 4 runs (162 atoms): 503 to 770 s each on 16 vCPUs (AMD EPYC)."]}